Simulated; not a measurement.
{"material": "amorphous SiO₂/largely crystalline HfO₂ with an oxide layer of 50% Gd and 50% P", "family": "dipole layers between amorphous silica and largely crystalline hafnia", "design": {"dopant": "P", "codopant": "Gd", "share": 50}, "added_cations_1e14_per_cm2": {"Gd": 3.63, "P": 3.63}, "method": "Learned potentials made this structure. NEP89 quenched the two films, and PET-MAD relaxed them, and then, with every mass set to 25 u, melted the middle of the stack at 5000 K, held it at 3200 K for 4.5 ps, cooled it to 1400 K in 9 ps and then to 100 K, and relaxed it. r²SCAN in VASP at 420 eV (PAW, Γ point, dipole correction) then relaxed it for up to 12 steps, towards 0.12 eV/Å. Atoms tagged 0 stayed where the potentials put them, and those tagged 2 moved as one body. A threshold shift is the vacuum step of a blank, which is the same stack with a layer of HfO₂, less this stack's. The learned potential is poor for open 4f shells, so it melted Y in place of Gd, and only the DFT relaxation tells the two apart. There Gd is trivalent, with its 4f electrons held in the core, so their levels are left out of the gap. In trials with P alone, no chain of bonds joined the silica to the hafnia in 3 of 16 cells. The shift of such a cell is that of two separate faces with the oxide between them, and not of a bonded gate stack. Our DFT code has no PAW file of Eu, Gd or Yb with 4f in the core, so VASP calculated these cells. The undoped ones are our DFT code's.", "check_against_measurements": "This method missed its check: for six elements, differences between mean shifts were 0.32 V off, where 0.25 was allowed and predicting no change gives 0.44. That supports a large change's direction, and not its size. The other quantities are unchecked. Measured with Gd alone, in other stacks: about −0.35 V from a cap of unknown dose, though +0.11 V without the gate's silicon overlayer (Caraveo-Frescas et al., Applied Physics Letters, 2012). No measured shift was compared for P.", "limits": "There is no silicon channel, gate metal or fixed charge, and the layer was put at the interface by hand. The potentials have no explicit long-range electrostatics. PET-MAD's energies favour large dipoles more than r²SCAN's do, so it probably exaggerates differences between layers. The slab's free faces can set its gap. The melt's height is fixed by an assumed volume for each oxide, which the added thickness mostly repeats.", "note": "This is one small glass. Its step scatters from glass to glass by 0.6 to 1.2 V, depending on the layer, so only the mean of many is a prediction. A state's shares are of its weight inside VASP's PAW spheres, and another division would give other shares.", "zero_of_the_shifts": "The blank only adds HfO₂ to HfO₂, which should shift nothing, yet its vacuum step lies 0.26 ± 0.05 V from that of the stack with no layer, for an unknown cause. So the zero of these shifts is unsure by about that much, and those from the blank were mostly more negative than the measured ones.", "threshold_shift_of_all_cells_V": {"mean": -0.364, "standard_error": 0.089, "cells": 127, "mean_from_the_stack_with_no_layer": -0.092}, "r2SCAN": {"vacuum_step_hafnia_less_silica_eV": -0.995, "slab_gap_eV": 4.071, "highest_filled_state_shares": {"O": 0.9, "Si": 0.0, "Hf": 0.1, "Gd": 0.0, "P": 0.0}, "lowest_empty_state_shares": {"O": 0.17, "Si": 0.0, "Hf": 0.83, "Gd": 0.0, "P": 0.0}, "threshold_shift_V": -0.4, "largest_force_left_eV_per_angstrom": 0.264, "dopants": {"Gd": {"effective_coordination_number": 5.19, "oxygen_bond_angstrom": 2.271, "share_of_its_oxygens_on_Si": 0.5, "share_of_its_oxygens_on_Hf": 0.22}, "P": {"effective_coordination_number": 3.8, "oxygen_bond_angstrom": 1.531, "share_of_its_oxygens_on_Si": 0.13, "share_of_its_oxygens_on_Hf": 0.47}}, "Si_O_Si_bridges": 43, "oxygens_on_one_Si": 10, "O_O_bonds": 0}, "structure_from_the_learned_potentials": {"cell_angstrom": [10.5, 10.5, 30.0], "elements": "O O Si O Si O O O O O Si Si O O O O O O O Si O O Si O O O O O Si O O O O Si O Si O Si O O Si O O O Si O O O Si O Si Si Si Si Si O O O O O O O O O Si Si Si Si O Si O Si O O O Hf O O O O O O O Hf Hf O O O O O Hf Hf O O O O O O Hf Hf O O Hf O Hf O O Hf Hf O Hf Hf O O Hf O Hf O O Hf O O O O O O Hf O Hf O O Hf O O O Hf O Hf Hf O O Hf Hf O Gd O Gd O O O O P O O P O O O O O O Gd P Gd O O O P", "tags": "111011001000011111000100110010101011101010011011010000000011000001111111212212121112222111212211112111111221122112221222212122221122111211222112111111111111111111111111", "positions_angstrom": [[1.74, 3.772, 11.986], [10.08, 4.608, 9.557], [2.242, 0.509, 9.56], [2.556, 7.418, 8.815], [8.275, 3.057, 12.466], [6.714, 3.155, 13.007], [2.048, 0.667, 7.988], [3.734, 3.728, 6.054], [1.537, 9.613, 9.859], [0.396, 8.59, 7.77], [4.088, 7.032, 8.464], [5.14, 9.681, 6.935], [4.251, 5.845, 7.377], [1.632, 1.476, 13.262], [3.832, 0.436, 9.804], [8.787, 4.65, 11.965], [0.512, 7.529, 10.467], [2.13, 6.307, 12.095], [7.866, 5.01, 7.665], [4.957, 4.532, 6.738], [5.914, 10.472, 8.137], [8.145, 0.075, 9.481], [1.022, 4.642, 8.628], [4.654, 8.32, 7.674], [6.121, 1.379, 10.571], [6.538, 8.754, 10.28], [7.579, 8.41, 7.966], [7.849, 2.363, 8.404], [6.305, 3.722, 14.511], [9.134, 9.117, 5.893], [6.654, 5.32, 14.377], [1.551, 3.405, 7.716], [7.324, 4.244, 10.015], [1.189, 8.236, 9.118], [4.486, 10.226, 12.198], [1.127, 7.591, 12.014], [5.651, 10.092, 15.482], [7.139, 3.821, 8.484], [4.143, 4.896, 11.513], [9.204, 5.132, 5.522], [2.589, 4.954, 11.273], [6.347, 9.361, 5.86], [3.873, 10.435, 6.262], [2.177, 4.98, 9.685], [3.536, 9.258, 13.096], [7.524, 7.031, 5.779], [8.127, 6.588, 10.14], [9.147, 2.624, 13.721], [2.306, 0.413, 6.404], [1.579, 1.622, 10.521], [7.704, 5.474, 6.116], [7.001, 9.549, 8.96], [0.225, 5.644, 5.91], [2.143, 3.384, 6.174], [7.676, 8.526, 6.34], [5.615, 3.677, 7.955], [6.231, 4.824, 5.71], [2.024, 1.841, 5.671], [5.211, 6.695, 9.651], [8.497, 2.148, 11.141], [0.423, 7.21, 5.454], [0.58, 5.734, 7.503], [1.295, 9.807, 5.738], [1.266, 4.502, 5.345], [0.193, 8.676, 6.178], [6.568, 7.148, 10.516], [8.714, 5.071, 10.331], [7.628, 1.547, 9.898], [10.497, 7.3, 13.165], [4.644, 0.941, 11.116], [3.798, 2.145, 11.787], [2.156, 2.2, 11.959], [9.252, 6.855, 22.82], [2.296, 0.948, 19.11], [7.503, 9.608, 24.594], [5.755, 8.319, 24.214], [2.181, 8.799, 18.719], [2.257, 4.335, 22.631], [5.752, 6.196, 19.123], [4.007, 1.925, 24.653], [4.109, 3.29, 20.695], [2.278, 3.641, 19.042], [7.471, 3.366, 20.701], [9.259, 3.076, 24.218], [0.504, 0.491, 23.12], [5.761, 4.327, 22.634], [0.508, 1.925, 24.647], [5.576, 0.816, 18.974], [0.512, 6.167, 20.922], [7.589, 6.052, 20.985], [9.253, 8.32, 24.213], [9.083, 7.657, 20.732], [4.0, 9.609, 24.588], [7.504, 7.167, 24.641], [10.338, 2.223, 16.315], [2.337, 6.141, 19.033], [3.986, 0.791, 21.04], [7.404, 8.553, 20.418], [7.504, 5.736, 23.114], [9.051, 3.383, 15.589], [7.532, 0.961, 21.092], [9.308, 3.936, 19.198], [5.8, 7.412, 20.683], [0.218, 8.68, 20.21], [2.288, 7.394, 20.473], [4.002, 7.169, 24.64], [4.004, 4.364, 24.586], [2.318, 2.316, 20.673], [0.496, 10.442, 19.234], [0.5, 9.61, 24.585], [4.003, 5.738, 23.114], [7.416, 4.799, 19.261], [0.584, 0.798, 21.041], [7.509, 1.923, 24.655], [4.005, 0.491, 23.126], [0.506, 4.366, 24.582], [4.091, 4.739, 19.195], [5.758, 9.578, 22.636], [2.255, 6.858, 22.816], [5.759, 3.073, 24.221], [2.257, 1.605, 22.832], [9.037, 6.74, 18.795], [5.754, 6.852, 22.824], [9.461, 1.064, 19.031], [2.252, 9.581, 22.63], [9.257, 4.33, 22.631], [2.258, 3.077, 24.216], [5.758, 1.602, 22.839], [3.992, 10.32, 19.28], [5.824, 3.625, 18.916], [9.255, 1.606, 22.834], [7.506, 0.488, 23.127], [0.547, 3.282, 20.838], [3.202, 10.04, 14.574], [4.16, 8.559, 20.268], [2.254, 8.321, 24.21], [3.936, 6.108, 20.999], [5.877, 2.094, 20.487], [0.504, 5.74, 23.109], [7.509, 4.364, 24.589], [9.249, 9.581, 22.634], [9.189, 2.26, 20.602], [0.654, 4.757, 19.376], [0.505, 7.17, 24.636], [8.41, 6.366, 13.487], [4.332, 7.974, 13.486], [4.79, 6.004, 13.19], [1.168, 10.136, 16.973], [4.644, 3.73, 14.716], [3.738, 1.291, 16.162], [4.085, 4.639, 17.067], [2.154, 8.978, 17.17], [3.238, 5.732, 14.935], [8.165, 5.141, 17.163], [9.268, 6.228, 17.319], [2.059, 8.874, 12.457], [6.584, 6.811, 12.096], [7.087, 2.973, 15.668], [9.336, 7.254, 16.216], [0.165, 5.494, 17.35], [1.89, 7.782, 16.345], [0.968, 6.183, 15.143], [4.264, 10.454, 15.704], [1.605, 1.504, 15.381], [3.678, 9.483, 17.016], [9.7, 5.06, 14.693], [2.234, 3.647, 15.615], [3.548, 4.408, 15.676]]}, "structure_after_r2SCAN": {"cell_angstrom": [10.5, 10.5, 30.0], "elements": "O O Si O Si O O O O O Si Si O O O O O O O Si O O Si O O O O O Si O O O O Si O Si O Si O O Si O O O Si O O O Si O Si Si Si Si Si O O O O O O O O O Si Si Si Si O Si O Si O O O Hf O O O O O O O Hf Hf O O O O O Hf Hf O O O O O O Hf Hf O O Hf O Hf O O Hf Hf O Hf Hf O O Hf O Hf O O Hf O O O O O O Hf O Hf O O Hf O O O Hf O Hf Hf O O Hf Hf O Gd O Gd O O O O P O O P O O O O O O Gd P Gd O O O P", "tags": "111011001000011111000100110010101011101010011011010000000011000001111111212212121112222111212211112111111221122112221222212122221122111211222112111111111111111111111111", "positions_angstrom": [[1.822, 3.709, 12.047], [10.087, 4.569, 9.514], [2.265, 0.503, 9.545], [2.556, 7.418, 8.815], [8.469, 3.035, 12.322], [6.9, 3.058, 12.829], [2.048, 0.667, 7.988], [3.734, 3.728, 6.054], [1.549, 9.614, 9.854], [0.396, 8.59, 7.77], [4.088, 7.032, 8.464], [5.14, 9.681, 6.935], [4.251, 5.845, 7.377], [1.661, 1.331, 13.182], [3.86, 0.453, 9.755], [8.904, 4.646, 11.901], [0.538, 7.489, 10.447], [2.09, 6.2, 12.158], [7.866, 5.01, 7.665], [4.957, 4.532, 6.738], [5.914, 10.472, 8.137], [8.192, 0.047, 9.42], [1.022, 4.642, 8.628], [4.654, 8.32, 7.674], [6.201, 1.354, 10.54], [6.566, 8.763, 10.285], [7.579, 8.41, 7.966], [7.849, 2.363, 8.404], [6.52, 3.517, 14.36], [9.134, 9.117, 5.893], [6.863, 5.12, 14.331], [1.551, 3.405, 7.716], [7.338, 4.258, 10.013], [1.189, 8.236, 9.118], [4.633, 10.102, 12.036], [1.176, 7.567, 11.968], [5.892, 9.979, 15.121], [7.139, 3.821, 8.484], [4.166, 4.82, 11.397], [9.204, 5.132, 5.522], [2.606, 4.897, 11.269], [6.347, 9.361, 5.86], [3.873, 10.435, 6.262], [2.148, 4.981, 9.709], [3.667, 9.14, 12.905], [7.524, 7.031, 5.779], [8.182, 6.589, 10.012], [9.35, 2.508, 13.53], [2.306, 0.413, 6.404], [1.636, 1.646, 10.487], [7.704, 5.474, 6.116], [7.001, 9.549, 8.96], [0.225, 5.644, 5.91], [2.143, 3.384, 6.174], [7.676, 8.526, 6.34], [5.615, 3.677, 7.955], [6.231, 4.824, 5.71], [2.024, 1.841, 5.671], [5.246, 6.714, 9.647], [8.657, 2.134, 10.994], [0.423, 7.21, 5.454], [0.58, 5.734, 7.503], [1.295, 9.807, 5.738], [1.266, 4.502, 5.345], [0.193, 8.676, 6.178], [6.658, 7.151, 10.463], [8.746, 5.083, 10.296], [7.698, 1.518, 9.848], [10.597, 7.322, 13.15], [4.725, 0.899, 11.053], [3.866, 2.048, 11.81], [2.22, 2.131, 11.946], [9.656, 6.439, 22.383], [2.672, 0.545, 18.731], [7.906, 9.192, 24.157], [6.159, 7.903, 23.777], [2.52, 8.393, 18.304], [2.66, 3.92, 22.193], [6.151, 5.797, 18.758], [4.41, 1.509, 24.216], [4.503, 2.865, 20.328], [2.693, 3.247, 18.661], [7.878, 2.972, 20.312], [9.662, 2.661, 23.781], [0.908, 0.076, 22.682], [6.164, 3.911, 22.196], [0.912, 1.51, 24.21], [5.948, 0.419, 18.572], [0.908, 5.767, 20.482], [7.97, 5.674, 20.607], [9.657, 7.904, 23.775], [9.453, 7.299, 20.367], [4.403, 9.194, 24.151], [7.907, 6.752, 24.204], [10.606, 2.182, 16.195], [2.747, 5.739, 18.624], [4.383, 0.374, 20.63], [7.772, 8.175, 20.075], [7.908, 5.32, 22.677], [9.26, 3.217, 15.391], [7.938, 0.575, 20.672], [9.704, 3.607, 18.821], [6.186, 7.032, 20.288], [0.576, 8.287, 19.806], [2.681, 6.985, 20.044], [4.405, 6.754, 24.203], [4.408, 3.949, 24.149], [2.708, 1.916, 20.267], [0.857, 10.054, 18.859], [0.904, 9.195, 24.148], [4.406, 5.323, 22.677], [7.802, 4.429, 18.921], [0.98, 0.415, 20.644], [7.912, 1.507, 24.218], [4.409, 0.076, 22.689], [0.91, 3.95, 24.144], [4.506, 4.334, 18.873], [6.162, 9.162, 22.198], [2.659, 6.442, 22.379], [6.162, 2.658, 23.784], [2.661, 1.19, 22.395], [9.235, 6.445, 18.455], [6.158, 6.436, 22.387], [9.867, 0.718, 18.635], [2.656, 9.166, 22.193], [9.66, 3.915, 22.194], [2.661, 2.661, 23.779], [6.161, 1.186, 22.402], [4.371, 9.93, 18.874], [6.226, 3.236, 18.577], [9.659, 1.19, 22.397], [7.91, 0.073, 22.69], [0.952, 2.902, 20.406], [3.403, 9.968, 14.357], [4.543, 8.144, 19.812], [2.657, 7.906, 23.772], [4.33, 5.714, 20.595], [6.283, 1.686, 20.077], [0.907, 5.325, 22.671], [7.913, 3.948, 24.152], [9.652, 9.165, 22.196], [9.593, 1.898, 20.201], [1.062, 4.366, 18.946], [0.908, 6.754, 24.199], [8.588, 6.422, 13.667], [4.368, 7.794, 13.268], [5.068, 5.843, 13.024], [1.453, 9.839, 16.675], [4.862, 3.445, 14.458], [4.035, 1.114, 16.016], [4.479, 4.274, 16.807], [2.457, 8.681, 16.785], [3.646, 5.548, 14.808], [8.518, 4.805, 16.85], [9.526, 5.993, 16.996], [2.169, 8.819, 12.301], [6.786, 6.8, 12.038], [7.31, 2.73, 15.483], [9.338, 7.03, 15.919], [0.474, 5.42, 17.025], [2.16, 7.572, 15.866], [1.356, 5.862, 14.667], [4.522, 10.317, 15.44], [1.833, 1.34, 15.296], [3.973, 9.226, 16.653], [9.933, 4.884, 14.5], [2.49, 3.534, 15.385], [3.866, 4.176, 15.45]]}, "run_times": ["melt and quench of 2 cells with the learned potential PET-MAD, 64 runs (168 atoms): 2,026 to 5,715 s each on 4 vCPUs (AMD EPYC, Intel Xeon).", "r²SCAN relaxation in VASP, 127 runs (168 atoms): 1,042 to 12,945 s each on 16 vCPUs (AMD EPYC, Intel Xeon).", "HSE06 single point in VASP, 4 runs (168 atoms): 2,112 to 3,821 s each on 16 vCPUs (AMD EPYC)."]}